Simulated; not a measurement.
{"formula": "Li2Mg2US6", "space_group": "C2/m", "property": "spin–orbit splittings at the band edges", "method": {"name": "r²SCAN with spin–orbit coupling", "program": "dft", "known_error": "In our tests on 11 semiconductors with no atom heavier than tellurium, r²SCAN's split-off energies were typically 5% under the measured ones (in Carrier and Wei, arXiv:cond-mat/0403409), while its gaps are usually too narrow, and its spin splittings have had only one test against measurement (Sakano et al., arXiv:1205.3005)."}, "notes": ["The bands, and so the gap, were made self-consistent with spin–orbit coupling, with no atom moved.", "The crystal has an inversion, which with time reversal keeps every level twofold, so no band's spins are split.", "Coordinates of k are in the reciprocal axes of the conventional cell.", "The remaining notes are on the crystal's structure and ground state.", "With spin–orbit coupling a gap in r²SCAN is usually too narrow, so it needn't be nearer the real one than the gap without."], "structure": {"cell": {"a": 6.445, "b": 11.056, "c": 6.483, "beta": 108.96}, "sites": [["Li", "4g", 0, 0.1656, 0], ["Mg", "4h", 0, 0.3323, 0.5], ["U", "2c", 0, 0, 0.5], ["S", "4i", 0.2477, 0, 0.2646], ["S", "8j", 0.239, 0.1653, 0.7395]], "relaxed_in": "r²SCAN", "starting_structure": "a calculated one from the Alexandria database"}, "values": {"r²SCAN_gap_without_the_coupling_eV": 0.99, "r²SCAN_gap_with_the_coupling_eV": 0.87, "valence_top_at": "zone-boundary point k = (0, 1, 0)", "conduction_bottom_at": "near k = (0.22, 0, −0.56)", "valence_spin_splitting_meV": 0, "valence_spin_splitting_coefficient_α_eV_Å": 0, "conduction_spin_splitting_meV": 0, "conduction_spin_splitting_coefficient_α_eV_Å": 0}, "ground_state": {"method": "r²SCAN", "program": "dft", "energy_above_hull_meV_per_atom": 62, "magnetic_order": "none"}, "notes_on_the_results": {"notes": ["Without the coupling, neither edge is a threefold level that lies clear of the other bands, so no split-off energy is given.", "The remaining notes are on the crystal's structure and ground state.", "At its size, the gap in r²SCAN is typically 20 to 40% too narrow, by our tests, and can be under half the real one."]}, "run_times": {"this_property": ["r²SCAN+SOC single point with band energies (11 atoms, 84 k-points, with a search for the band edges over many further k-points): 19 s on 16 vCPUs (AMD EPYC)."]}}